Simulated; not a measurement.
{"formula": "C2H5N5", "space_group": "P3_1", "property": "effective masses", "method": {"name": "r²SCAN+rVV10 without spin–orbit coupling or phonons, as the bare bands' conductivity masses, averaged over each edge's carriers at 300 K", "program": "The DFT code and BoltzTraP2 26.3.1"}, "notes": ["A carrier's mass is the harmonic mean over directions.", "The distance to the next band is the least at one k-point, among the states within 0.1 eV of the edge.", "A density-of-states mass gives the effective density of states at 300 K, and can lie under the conductivity mass where a band isn't parabolic.", "Coordinates of k are in the reciprocal axes of the conventional cell.", "The remaining notes are on the crystal's structure and ground state.", "In a crystal of molecules, the gap in r²SCAN+rVV10 was typically 35 to 45% narrower than by G₀W₀ in our tests."], "structure": {"cell": {"a": 7.172, "c": 6.834}, "sites": [["C", "3a", 0.0141, 0.3908, 0], ["C", "3a", 0.0503, 0.4124, 0.7847], ["H", "3a", 0.0656, 0.1295, 0.7322], ["H", "3a", 0.2215, 0.5138, 0.7515], ["H", "3a", 0.2349, 0.0192, 0.2054], ["H", "3a", 0.2869, 0.1889, 0.3921], ["H", "3a", 0.5223, 0.0361, 0.3857], ["N", "3a", 0.2256, 0.0254, 0.3583], ["N", "3a", 0.2336, 0.0066, 0.775], ["N", "3a", 0.3108, 0.0344, 0.9578], ["N", "3a", 0.4624, 0.4639, 0.4438], ["N", "3a", 0.4898, 0.0292, 0.9601]], "relaxed_in": "r²SCAN+rVV10", "starting_structure": "a measured one from the Crystallography Open Database"}, "values": {"electron_mass_mₑ": 20, "electron_masses_by_direction_mₑ": {"in the ab plane": 32, "along c": 12}, "electron_density_of_states_mass_mₑ": 14, "effective_density_of_conduction_states_at_300_K_per_cm3": 1.3e+21, "conduction_bottom_at": "Γ", "distance_to_the_next_conduction_band_eV": 0.01, "hole_mass_mₑ": 9.5, "hole_masses_by_direction_mₑ": {"in the ab plane": 10, "along c": 8.4}, "hole_density_of_states_mass_mₑ": 14, "effective_density_of_valence_states_at_300_K_per_cm3": 1.3e+21, "valence_top_at": "near k = (0, 0, 0.33)", "distance_to_the_next_valence_band_eV": 0.0}, "ground_state": {"method": "r²SCAN+rVV10", "program": "dft", "energy_above_hull_meV_per_atom": 206, "magnetic_order": "none"}, "notes_on_the_results": {"on_the_method": {"known_error": "We have no test on crystals of molecules or on bands as narrow as its electrons' and holes', whose masses depend strongly on the functional, and whose real carriers often hop as small polarons."}}, "run_times": {"this_property": ["r²SCAN+rVV10 single point with band energies, 7 runs (36 atoms, 4×4×4 k-mesh): from 6 s (bands at 3 k-points) to 29 s (bands at 320 k-points) on 16 vCPUs, summing to 1.7 min.", "BoltzTraP2, band interpolation and Boltzmann transport (36 atoms, 9 bands, 289 irreducible k-points): 17 s on 4 vCPUs (AMD EPYC).", "Together these used 29 vCPU-minutes."]}}